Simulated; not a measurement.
{"formula": "RbTiO(PO4)", "space_group": "Pna2_1", "property": "relaxed structure and ground state", "method": {"name": "AM05", "program": "VASP 6.6.1", "in_general": "The crystal is relaxed with density functional theory in VASP, a plane-wave PAW code, using AM05, a GGA functional, with spin. DFT starts from a learned potential's guess (PET-MAD or PET-OMat) where that lies near the starting structure, and from the starting structure too where the guess goes far. A few collinear magnetic orders are tried wherever a moment survives, and the relaxation keeps the starting symmetry unless such an order lowers it. All this is at 0 K, for perfectly ordered crystals, without zero-point energy, spin–orbit coupling, a Hubbard U or long-range dispersion forces. VASP gives the energies, forces and stresses, and our own optimiser moves the atoms and the cell, with the stress corrected for the finite cutoff."}, "values": {"volume_Å3_per_atom": 14.08, "density_g_per_cm3": 3.6, "band_gap_eV": 3.17, "least_direct_gap_eV": 3.17, "magnetic_order": "none"}, "structure": {"cell": {"a": 13.016, "b": 6.535, "c": 10.59}, "sites": [["Rb", "4a", 0.1068, 0.1924, 0], ["Rb", "4a", 0.1191, 0.7817, 0.2505], ["Ti", "4a", 0.1289, 0.4983, 0.5671], ["Ti", "4a", 0.2465, 0.7624, 0.8163], ["P", "4a", 0.0005, 0.3371, 0.3111], ["P", "4a", 0.1798, 0.0027, 0.5592], ["O", "4a", 0.0147, 0.4828, 0.4231], ["O", "4a", 0.0144, 0.5359, 0.6882], ["O", "4a", 0.0956, 0.8003, 0.8332], ["O", "4a", 0.0976, 0.2039, 0.2898], ["O", "4a", 0.1138, 0.1933, 0.5876], ["O", "4a", 0.1137, 0.8129, 0.5295], ["O", "4a", 0.2207, 0.4563, 0.4299], ["O", "4a", 0.2225, 0.5524, 0.6818], ["O", "4a", 0.2491, 0.4593, 0.1734], ["O", "4a", 0.2494, 0.543, 0.9431]], "relaxed_in": "AM05", "starting_structure": "a measured one from the Crystallography Open Database", "before_relaxation": {"space_group": "Pna2_1", "cell": {"a": 12.963, "b": 6.503, "c": 10.561}, "sites": [["Rb", "4a", 0.1055, 0.1921, 0], ["Rb", "4a", 0.115, 0.7835, 0.2488], ["Ti", "4a", 0.1271, 0.4997, 0.5745], ["Ti", "4a", 0.2483, 0.768, 0.8231], ["P", "4a", 0.0003, 0.3331, 0.3169], ["P", "4a", 0.1799, 0.0019, 0.5623], ["O", "4a", 0.0145, 0.4791, 0.4286], ["O", "4a", 0.0136, 0.5389, 0.6943], ["O", "4a", 0.0945, 0.8062, 0.8376], ["O", "4a", 0.0981, 0.2018, 0.2952], ["O", "4a", 0.1129, 0.1904, 0.5901], ["O", "4a", 0.1138, 0.8115, 0.5322], ["O", "4a", 0.222, 0.4607, 0.4315], ["O", "4a", 0.2226, 0.5451, 0.6845], ["O", "4a", 0.2479, 0.4579, 0.1743], ["O", "4a", 0.249, 0.5437, 0.9474]]}}, "measured": ["Measured at 293 K: a = 12.963 Å, b = 6.503 Å and c = 10.561 Å (Norberg et al., Acta Crystallographica B, 2003; COD 2103975). The relaxed volume is 1.2% larger. In the measured cell, the relaxed fractional coordinates put every atom within 0.08 Å of its measured place."], "notes_on_the_results": {"notes": ["Relaxed RbTiO(PO₄): space group Pna2_1, 64 atoms in the primitive cell, 14.08 Å³ per atom, 3.60 g/cm³", "Neighbours: Rb1 and Rb2 have 9 O at 2.77 to 3.49 Å [1 more O at 3.74 to 3.81 Å]. Ti1 and Ti2 have 6 O at 1.76 to 2.13 Å [TiO₆ octahedron, uneven bonds, angles 81 to 101°]. P1 and P2 have 4 O at 1.53 to 1.56 Å. O1, O2, O4, O6, O9 and O10 have 1 P at 1.53 to 1.56 Å, 1 Ti at 1.96 to 2.13 Å (P–O–Ti 132 to 135°) and 2 Rb at 2.77 to 3.16 Å. O3 has 1 P at 1.56 Å, 1 Ti at 1.99 Å (P–O–Ti 135°) and 1 Rb at 3.12 Å. O5 has 1 P at 1.54 Å, 1 Ti at 2.01 Å (P–O–Ti 136°) and 1 Rb at 3.49 Å. O7 has 2 Ti at 1.80 and 1.90 Å (140° apart) and 2 Rb at 2.82 and 3.14 Å. O8 has 2 Ti at 1.76 and 2.00 Å (138° apart) and 2 Rb at 2.81 and 3.08 Å. The shortest Rb–P distance is 3.35 Å, Ti–Ti 3.47 Å, Rb–Ti 3.66 Å and Rb–Rb 3.78 Å.", "Elemental O couldn't be calculated in AM05, so there is no formation energy.", "Magnetism: no moments survive from a start with parallel spins.", "Band gap (AM05): 3.17 eV, direct, at the zone-boundary point k = (0, 0.5, 0.5). The valence bands are as high at Γ, to within 0.01 eV. Here k is in the reciprocal axes of the conventional cell."]}, "run_times": {"this_calculation": ["The learned potential PET-MAD, first guess at the structure, which DFT may not use (64 atoms): 24 s on 4 vCPUs (Intel Xeon).", "VASP, AM05 single point, 2 runs (64 atoms): 9.2 min (8 k-points, spin-polarised, light settings) and 16 min (24 k-points) on 32 vCPUs.", "The learned potential PET-OMat, finite-difference Hessian to precondition DFT's relaxation (64 atoms): 23 s on 4 vCPUs (Intel Xeon).", "VASP, AM05 relaxation (64 atoms, 8 k-points, 3 steps): 21 min on 32 vCPUs (AMD EPYC).", "VASP, AM05 single point with band energies (64 atoms, 12 k-points, bands at 85 k-points): 1.8 h on 32 vCPUs (Intel Xeon).", "Together these used 81 vCPU-hours."]}}